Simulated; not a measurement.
{"formula": "Eu3Ta2N6", "space_group": "I4/mmm", "property": "Mössbauer parameters", "of": {"nucleus": "151Eu"}, "method": {"name": "r²SCAN", "program": "dft", "known_error": "In our tests its isomer shifts missed 26 measured ones by 1.3 mm/s on average, of a range of 14."}, "notes": ["The parameters are for atoms at rest. Velocities are for the γ ray of 21.54 keV. The coupling is eQVzz, for the ground level's tabulated quadrupole moment Q of +903 mb (Stone, IAEA, INDC(NDS)-0833, 2021). A site's number counts its element's sites in the structure's order.", "The isomer shift is against EuF₃, from the density at the nucleus by a straight line that is fitted to the measured shifts of 26 sites. It spreads the shifts of Eu(II) about half as widely again as they are measured. For Eu(III) it has held only in oxides and a fluoride. Beside Cl and Br, r²SCAN left that ion partly divalent, and its shift 4 mm/s too low. We haven't compared this nucleus's calculated couplings with measured ones.", "Spin–orbit coupling is left out, which can move the gradients at and beside Eu and Ta. In our tests it moved some heavy elements' by next to nothing, and Bi's in Bi₂Se₃ by over half.", "The gradients are those of the magnetic state, whose order, uneven filling of the orbitals or slight distortion can give a site a gradient or an asymmetry that the structure's symmetry forbids.", "In a metal, Eu that is really trivalent or of intermediate valence can come out too nearly divalent, with a shift that is several mm/s too low.", "The remaining notes are on the crystal's structure and ground state.", "r²SCAN can make the volume of a compound of divalent Eu 5% too small.", "r²SCAN can choose the wrong magnetic order in a metal."], "caution": "The crystal's structure or ground state is in some doubt; see the notes after the results.", "values": {"sites": {"Eu1": {"isomer_shift_mm_per_s": -2.2, "quadrupole_coupling_mm_per_s": null}, "Eu2": {"isomer_shift_mm_per_s": -6.9, "quadrupole_coupling_mm_per_s": null}}, "mean_isomer_shift_mm_per_s": -5.3}, "structure": {"cell": {"a": 3.99, "c": 20.049}, "sites": [["Eu", "2a", 0, 0, 0], ["Eu", "4e", 0, 0, 0.1835], ["Ta", "4e", 0, 0, 0.3986], ["N", "4e", 0, 0, 0.3038], ["N", "8g", 0, 0.5, 0.0799]], "relaxed_in": "r²SCAN", "starting_structure": "a guess, made by putting other elements into another crystal's structure, and relaxing or resizing it with learned potentials"}, "ground_state": {"method": "r²SCAN", "program": "dft", "energy_above_hull_meV_per_atom": 0, "magnetic_order": "ferromagnetic"}, "notes_on_the_results": {"notes": ["At Eu1 the calculation gives a quadrupole coupling eQVzz of −7.33 mm/s, from Vzz = −5.83 along c and η = 0, with Vzz in 10²¹ V/m².", "At Eu2 the calculation gives a quadrupole coupling eQVzz of −16.18 mm/s, from Vzz = −12.9 along c (towards a neighbouring N) and η = 0, with Vzz in 10²¹ V/m².", "No quadrupole coupling is given as a value, since the f shell isn't half full, and this calculation can't be relied on for which of its orbitals are filled.", "No hyperfine field is given, since in our tests at Eu and Gd its contact part was 3 to 8 times the whole measured field.", "The remaining notes are on the crystal's structure and ground state.", "Its Eu has a moment of about 6 μB, which marks it as trivalent, or nearly so. The real trivalent ion has no moment in its ground state, since its orbital moment, which is left out here, cancels its spin. r²SCAN also puts its one empty majority-spin 4f level at or just above the Fermi level, which closes any real gap or makes it far too narrow.", "r²SCAN puts europium's filled 4f states too high, which often closes a gap, and then makes its magnetic order unreliable. In that functional the crystal's electrons nearly fill whole bands, so the real one may well be a semiconductor.", "Spin–orbit coupling takes the ground state's density of states at the Fermi level from 0.71 to 0.87 per eV per atom. So large a change may come from a sharp peak, and is then unreliable."]}, "run_times": {"this_property": ["r²SCAN single point with electric field gradients, 2 runs (11 atoms, spin-polarised): 2.5 min (675 k-points) and 3.9 min (1,152 k-points) on 16 vCPUs (Intel Xeon)."]}}